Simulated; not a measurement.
{"material": "amorphous LaNbO₄ on 4H-SiC", "family": "amorphous insulators on GaN and silicon carbide", "design": {"channel": "4H-SiC", "host": "La", "guest": "Nb", "share": 0.5, "nitrogen": 0}, "what": "one periodic stack of amorphous LaNbO₄ and 4H-SiC(0001), with two interfaces", "formula": "La15Nb15C120H24O72Si120", "method": "Quenched from the melt with the learned potential PET-MAD, and partly relaxed in r²SCAN with the channel's inner planes held. The barriers use this stack's line-up, HSE06 edges for the channel, and dielectric-dependent PBE0 edges for the vibrating glass. The channel is two mirrored halves, whose backs are capped with hydrogen and face each other across a gap.", "check_against_measurements": {"summary": "Barriers for holes were compared with 18 photoemission values from three groups, mostly of simple oxides on GaN. A change of insulator within one group's values was 0.63 eV off, against 1.03 eV for predicting no change, but among the metal oxides alone it was hardly better than predicting no change. Barriers for electrons failed the same check (1.6 eV off, no better than no change), and oxynitrides, the interface's own dipole and the other properties are unchecked.", "properties": {"barrier for holes": {"bar": "missed, with an error in a change of 0.63 eV, where 0.5 was allowed and predicting no change gives 1.03", "least_change_taken_as_resolved": "0.65 eV"}}, "failed": {"barrier for electrons": "an error in a change of 1.63 eV, against a bar of 0.50 and 1.60 for predicting no change"}}, "known_limit": "Against 12 measured cases on GaN and SiC, ten of this method's conduction edges were within about 0.8 eV, as often high as low. MgO's was about 3 eV too low, and that of an oxide of Al and Ti 1.5 eV too high. So a change in the barrier for electrons between insulators was no better than predicting none.", "caveats": ["By our own rule, a cell is partly crystallised if its cations' strongest Bragg peak is over half a perfect crystal's. Glassy ones have 0.15 to 0.4 of it, and some lie between.", "The hybrid's gaps of these glasses can miss those of real films by about 2 eV either way. Silica's is 9.9 eV against a measured 8.9 (Afanas'ev and Stesmans, 2000), and MgO's barriers on GaN are 2.3 eV for holes and 0.1 for electrons, against a measured 1.2 and 2.8 (Supardan and colleagues, 2019)."], "quench_ps": 13.8, "partly_crystallised": false, "strongest_bragg_peak_of_the_cations": 0.283, "barriers_ev": {"electrons": -0.64, "holes": 2.866}, "r2scan_gap_at_one_k_point_ev": 1.424, "largest_force_left_ev_angstrom": 0.289, "structure_from_learned_potential": {"lattice_angstrom": [[9.228, 5.328, 0.0], [-9.228, 5.328, 0.0], [0.0, 0.0, 46.701]], "sites_fractional": [["Si", 0.9998, 0.503, 0.5886], ["Si", 0.1689, 0.841, 0.5879], ["Si", 0.9977, 0.002, 0.5859], ["Si", 0.1688, 0.3353, 0.5899], ["Si", 0.3358, 0.6681, 0.5882], ["Si", 0.3413, 0.1742, 0.5862], ["Si", 0.5045, 0.5051, 0.5853], ["Si", 0.6691, 0.8382, 0.5868], ["Si", 0.506, 0.0125, 0.5872], ["Si", 0.6711, 0.3429, 0.5843], ["Si", 0.8335, 0.6749, 0.5863], ["Si", 0.8343, 0.171, 0.5864], ["C", 0.1684, 0.671, 0.5752], ["C", 0.3364, 0.0048, 0.5734], ["C", 0.1692, 0.1699, 0.5747], ["C", 0.3331, 0.5012, 0.5741], ["C", 0.5013, 0.8396, 0.5749], ["C", 0.503, 0.3383, 0.5718], ["C", 0.6684, 0.6731, 0.5723], ["C", 0.8335, 0.0039, 0.5727], ["C", 0.6698, 0.1738, 0.5726], ["C", 0.838, 0.5088, 0.5732], ["C", 0.0025, 0.8379, 0.5732], ["C", 0.0041, 0.338, 0.5745], ["Si", 0.1668, 0.6672, 0.5338], ["Si", 0.3337, 0.0004, 0.533], ["Si", 0.167, 0.1677, 0.5335], ["Si", 0.3323, 0.4998, 0.5334], ["Si", 0.5, 0.8343, 0.5336], ["Si", 0.5002, 0.3338, 0.5321], ["Si", 0.667, 0.6679, 0.5325], ["Si", 0.8331, 0.0004, 0.5327], ["Si", 0.667, 0.1675, 0.5325], ["Si", 0.8346, 0.5018, 0.5329], ["Si", 0.0005, 0.8339, 0.5329], ["Si", 0.0014, 0.3345, 0.5337], ["C", 0.1667, 0.5, 0.5195], ["C", 0.3333, 0.8333, 0.5195], ["C", 0.1667, 1.0, 0.5195], ["C", 0.3333, 0.3333, 0.5195], ["C", 0.5, 0.6667, 0.5195], ["C", 0.5, 0.1667, 0.5195], ["C", 0.6667, 0.5, 0.5195], ["C", 0.8333, 0.8333, 0.5195], ["C", 0.6667, 1.0, 0.5195], ["C", 0.8333, 0.3333, 0.5195], ["C", 0.0, 0.6667, 0.5195], ["C", 0.0, 0.1667, 0.5195], ["Si", 0.1667, 0.5, 0.479], ["Si", 0.3333, 0.8333, 0.479], ["Si", 0.1667, 1.0, 0.479], ["Si", 0.3333, 0.3333, 0.479], ["Si", 0.5, 0.6667, 0.479], ["Si", 0.5, 0.1667, 0.479], ["Si", 0.6667, 0.5, 0.479], ["Si", 0.8333, 0.8333, 0.479], ["Si", 0.6667, 1.0, 0.479], ["Si", 0.8333, 0.3333, 0.479], ["Si", 0.0, 0.6667, 0.479], ["Si", 0.0, 0.1667, 0.479], ["C", 0.1667, 0.6667, 0.4655], ["C", 0.3333, 0.0, 0.4655], ["C", 0.1667, 0.1667, 0.4655], ["C", 0.3333, 0.5, 0.4655], ["C", 0.5, 0.8333, 0.4655], ["C", 0.5, 0.3333, 0.4655], ["C", 0.6667, 0.6667, 0.4655], ["C", 0.8333, 0.0, 0.4655], ["C", 0.6667, 0.1667, 0.4655], ["C", 0.8333, 0.5, 0.4655], ["C", 0.0, 0.8333, 0.4655], ["C", 0.0, 0.3333, 0.4655], ["Si", 0.1667, 0.6667, 0.425], ["Si", 0.3333, 0.0, 0.425], ["Si", 0.1667, 0.1667, 0.425], ["Si", 0.3333, 0.5, 0.425], ["Si", 0.5, 0.8333, 0.425], ["Si", 0.5, 0.3333, 0.425], ["Si", 0.6667, 0.6667, 0.425], ["Si", 0.8333, 0.0, 0.425], ["Si", 0.6667, 0.1667, 0.425], ["Si", 0.8333, 0.5, 0.425], ["Si", 0.0, 0.8333, 0.425], ["Si", 0.0, 0.3333, 0.425], ["C", 1.0, 0.5, 0.4117], ["C", 0.1667, 0.8333, 0.4117], ["C", 0.0, 0.0, 0.4117], ["C", 0.1667, 0.3333, 0.4117], ["C", 0.3333, 0.6667, 0.4117], ["C", 0.3333, 0.1667, 0.4117], ["C", 0.5, 0.5, 0.4117], ["C", 0.6667, 0.8333, 0.4117], ["C", 0.5, 1.0, 0.4117], ["C", 0.6667, 0.3333, 0.4117], ["C", 0.8333, 0.6667, 0.4117], ["C", 0.8333, 0.1667, 0.4117], ["Si", 1.0, 0.5, 0.3711], ["Si", 0.1667, 0.8333, 0.3711], ["Si", 0.0, 0.0, 0.3711], ["Si", 0.1667, 0.3333, 0.3711], ["Si", 0.3333, 0.6667, 0.3711], ["Si", 0.3333, 0.1667, 0.3711], ["Si", 0.5, 0.5, 0.3711], ["Si", 0.6667, 0.8333, 0.3711], ["Si", 0.5, 1.0, 0.3711], ["Si", 0.6667, 0.3333, 0.3711], ["Si", 0.8333, 0.6667, 0.3711], ["Si", 0.8333, 0.1667, 0.3711], ["C", 0.1667, 0.6667, 0.3576], ["C", 0.3333, 0.0, 0.3576], ["C", 0.1667, 0.1667, 0.3576], ["C", 0.3333, 0.5, 0.3576], ["C", 0.5, 0.8333, 0.3576], ["C", 0.5, 0.3333, 0.3576], ["C", 0.6667, 0.6667, 0.3576], ["C", 0.8333, 0.0, 0.3576], ["C", 0.6667, 0.1667, 0.3576], ["C", 0.8333, 0.5, 0.3576], ["C", 0.0, 0.8333, 0.3576], ["C", 0.0, 0.3333, 0.3576], ["H", 0.1667, 0.6667, 0.3347], ["H", 0.3333, 0.0, 0.3347], ["H", 0.1667, 0.1667, 0.3347], ["H", 0.3333, 0.5, 0.3347], ["H", 0.5, 0.8333, 0.3347], ["H", 0.5, 0.3333, 0.3347], ["H", 0.6667, 0.6667, 0.3347], ["H", 0.8333, 0.0, 0.3347], ["H", 0.6667, 0.1667, 0.3347], ["H", 0.8333, 0.5, 0.3347], ["H", 0.0, 0.8333, 0.3347], ["H", 0.0, 0.3333, 0.3347], ["Si", 0.9974, 0.4982, 0.0007], ["Si", 0.1635, 0.8313, 0.0014], ["Si", 0.9974, 0.9978, 0.9987], ["Si", 0.1661, 0.3369, 0.0006], ["Si", 0.329, 0.6675, 0.9991], ["Si", 0.3301, 0.1669, 0.0012], ["Si", 0.4976, 0.4981, 0.0001], ["Si", 0.6661, 0.8322, 0.9979], ["Si", 0.4963, 0.9996, 0.0006], ["Si", 0.6622, 0.3308, 0.9993], ["Si", 0.8299, 0.6631, 0.0002], ["Si", 0.8322, 0.1642, 0.9977], ["C", 0.1635, 0.6654, 0.0142], ["C", 0.3303, 0.9998, 0.0139], ["C", 0.1637, 0.1664, 0.0132], ["C", 0.3337, 0.5029, 0.0132], ["C", 0.4988, 0.833, 0.0124], ["C", 0.4975, 0.332, 0.0138], ["C", 0.6635, 0.6656, 0.0129], ["C", 0.8316, 0.9985, 0.0125], ["C", 0.6658, 0.1657, 0.0125], ["C", 0.8296, 0.496, 0.0133], ["C", 0.9975, 0.8322, 0.0134], ["C", 0.9963, 0.3312, 0.0131], ["Si", 0.1662, 0.6663, 0.0542], ["Si", 0.3329, 1.0, 0.0542], ["Si", 0.1658, 0.1664, 0.0537], ["Si", 0.3337, 0.501, 0.0537], ["Si", 0.5002, 0.8331, 0.0533], ["Si", 0.4998, 0.3333, 0.0541], ["Si", 0.666, 0.6669, 0.0535], ["Si", 0.833, 0.9998, 0.0531], ["Si", 0.6671, 0.1667, 0.0534], ["Si", 0.8325, 0.499, 0.0538], ["Si", 0.9994, 0.8333, 0.0538], ["Si", 0.9988, 0.3324, 0.0536], ["C", 0.1667, 0.5, 0.0673], ["C", 0.3333, 0.8333, 0.0673], ["C", 0.1667, 1.0, 0.0673], ["C", 0.3333, 0.3333, 0.0673], ["C", 0.5, 0.6667, 0.0673], ["C", 0.5, 0.1667, 0.0673], ["C", 0.6667, 0.5, 0.0673], ["C", 0.8333, 0.8333, 0.0673], ["C", 0.6667, 1.0, 0.0673], ["C", 0.8333, 0.3333, 0.0673], ["C", 0.0, 0.6667, 0.0673], ["C", 0.0, 0.1667, 0.0673], ["Si", 0.1667, 0.5, 0.1078], ["Si", 0.3333, 0.8333, 0.1078], ["Si", 0.1667, 1.0, 0.1078], ["Si", 0.3333, 0.3333, 0.1078], ["Si", 0.5, 0.6667, 0.1078], ["Si", 0.5, 0.1667, 0.1078], ["Si", 0.6667, 0.5, 0.1078], ["Si", 0.8333, 0.8333, 0.1078], ["Si", 0.6667, 1.0, 0.1078], ["Si", 0.8333, 0.3333, 0.1078], ["Si", 0.0, 0.6667, 0.1078], ["Si", 0.0, 0.1667, 0.1078], ["C", 0.1667, 0.6667, 0.1213], ["C", 0.3333, 0.0, 0.1213], ["C", 0.1667, 0.1667, 0.1213], ["C", 0.3333, 0.5, 0.1213], ["C", 0.5, 0.8333, 0.1213], ["C", 0.5, 0.3333, 0.1213], ["C", 0.6667, 0.6667, 0.1213], ["C", 0.8333, 0.0, 0.1213], ["C", 0.6667, 0.1667, 0.1213], ["C", 0.8333, 0.5, 0.1213], ["C", 0.0, 0.8333, 0.1213], ["C", 0.0, 0.3333, 0.1213], ["Si", 0.1667, 0.6667, 0.1618], ["Si", 0.3333, 0.0, 0.1618], ["Si", 0.1667, 0.1667, 0.1618], ["Si", 0.3333, 0.5, 0.1618], ["Si", 0.5, 0.8333, 0.1618], ["Si", 0.5, 0.3333, 0.1618], ["Si", 0.6667, 0.6667, 0.1618], ["Si", 0.8333, 0.0, 0.1618], ["Si", 0.6667, 0.1667, 0.1618], ["Si", 0.8333, 0.5, 0.1618], ["Si", 0.0, 0.8333, 0.1618], ["Si", 0.0, 0.3333, 0.1618], ["C", 1.0, 0.5, 0.1751], ["C", 0.1667, 0.8333, 0.1751], ["C", 0.0, 0.0, 0.1751], ["C", 0.1667, 0.3333, 0.1751], ["C", 0.3333, 0.6667, 0.1751], ["C", 0.3333, 0.1667, 0.1751], ["C", 0.5, 0.5, 0.1751], ["C", 0.6667, 0.8333, 0.1751], ["C", 0.5, 1.0, 0.1751], ["C", 0.6667, 0.3333, 0.1751], ["C", 0.8333, 0.6667, 0.1751], ["C", 0.8333, 0.1667, 0.1751], ["Si", 1.0, 0.5, 0.2157], ["Si", 0.1667, 0.8333, 0.2157], ["Si", 0.0, 0.0, 0.2157], ["Si", 0.1667, 0.3333, 0.2157], ["Si", 0.3333, 0.6667, 0.2157], ["Si", 0.3333, 0.1667, 0.2157], ["Si", 0.5, 0.5, 0.2157], ["Si", 0.6667, 0.8333, 0.2157], ["Si", 0.5, 1.0, 0.2157], ["Si", 0.6667, 0.3333, 0.2157], ["Si", 0.8333, 0.6667, 0.2157], ["Si", 0.8333, 0.1667, 0.2157], ["C", 0.1667, 0.6667, 0.2292], ["C", 0.3333, 0.0, 0.2292], ["C", 0.1667, 0.1667, 0.2292], ["C", 0.3333, 0.5, 0.2292], ["C", 0.5, 0.8333, 0.2292], ["C", 0.5, 0.3333, 0.2292], ["C", 0.6667, 0.6667, 0.2292], ["C", 0.8333, 0.0, 0.2292], ["C", 0.6667, 0.1667, 0.2292], ["C", 0.8333, 0.5, 0.2292], ["C", 0.0, 0.8333, 0.2292], ["C", 0.0, 0.3333, 0.2292], ["H", 0.1667, 0.6667, 0.2521], ["H", 0.3333, 0.0, 0.2521], ["H", 0.1667, 0.1667, 0.2521], ["H", 0.3333, 0.5, 0.2521], ["H", 0.5, 0.8333, 0.2521], ["H", 0.5, 0.3333, 0.2521], ["H", 0.6667, 0.6667, 0.2521], ["H", 0.8333, 0.0, 0.2521], ["H", 0.6667, 0.1667, 0.2521], ["H", 0.8333, 0.5, 0.2521], ["H", 0.0, 0.8333, 0.2521], ["H", 0.0, 0.3333, 0.2521], ["La", 0.2057, 0.3747, 0.7537], ["O", 0.8301, 0.6892, 0.6213], ["O", 0.9353, 0.1004, 0.8393], ["Nb", 0.3268, 0.7361, 0.8831], ["O", 0.1749, 0.0047, 0.9162], ["O", 0.1912, 0.0872, 0.7058], ["Nb", 0.1996, 0.6216, 0.8156], ["Nb", 0.8186, 0.8579, 0.6515], ["O", 0.9054, 0.014, 0.9022], ["La", 0.8632, 0.5633, 0.6565], ["O", 0.2374, 0.2815, 0.8554], ["O", 0.6869, 0.9823, 0.7412], ["O", 0.4949, 0.4781, 0.9647], ["O", 0.3653, 0.3275, 0.911], ["O", 0.1835, 0.7911, 0.7018], ["O", 0.2, 0.5832, 0.7435], ["O", 0.6083, 0.5104, 0.7337], ["O", 0.1902, 0.5679, 0.906], ["O", 0.1526, 0.2023, 0.7944], ["O", 0.958, 0.2649, 0.7509], ["Nb", 0.3249, 0.0058, 0.9396], ["O", 0.941, 0.8233, 0.7339], ["O", 0.6723, 0.3534, 0.6194], ["O", 0.3083, 0.6703, 0.9646], ["O", 0.3779, 0.9237, 0.8662], ["La", 0.698, 0.7682, 0.7264], ["Nb", 0.5488, 0.2236, 0.6491], ["Nb", 0.8091, 0.9415, 0.8673], ["O", 0.6655, 0.2688, 0.7465], ["La", 0.6526, 0.9911, 0.9323], ["O", 0.7131, 0.2798, 0.6712], ["Nb", 0.1427, 0.6447, 0.9393], ["O", 0.4834, 0.0034, 0.9652], ["O", 0.3787, 0.7017, 0.687], ["La", 0.6377, 0.4752, 0.7807], ["O", 0.8325, 0.6376, 0.8151], ["La", 0.5641, 0.0106, 0.8308], ["O", 0.3957, 0.7899, 0.8068], ["La", 0.1108, 0.1953, 0.9324], ["O", 0.8255, 0.6564, 0.9661], ["O", 0.5006, 0.3509, 0.6702], ["La", 0.267, 0.0702, 0.8712], ["O", 0.3438, 0.6653, 0.6233], ["La", 0.4945, 0.5377, 0.8785], ["O", 0.514, 0.0399, 0.6226], ["Nb", 0.7598, 0.1638, 0.7572], ["Nb", 0.0159, 0.7671, 0.8242], ["O", 0.6427, 0.3275, 0.9642], ["O", 0.8268, 0.1555, 0.9626], ["O", 0.8803, 0.0268, 0.6718], ["O", 0.7341, 0.7511, 0.8785], ["La", 0.1713, 0.0685, 0.6533], ["Nb", 0.1031, 0.2631, 0.829], ["O", 0.6872, 0.0134, 0.875], ["Nb", 0.1295, 0.9074, 0.722], ["O", 0.3839, 0.2763, 0.7647], ["O", 0.404, 0.0709, 0.6733], ["La", 0.3478, 0.8465, 0.6525], ["Nb", 0.1957, 0.5896, 0.7048], ["O", 0.0224, 0.6835, 0.918], ["O", 0.1729, 0.8343, 0.9656], ["O", 0.3798, 0.1111, 0.8167], ["O", 0.2119, 0.4191, 0.7], ["O", 0.602, 0.6819, 0.7757], ["O", 0.2984, 0.5214, 0.7965], ["O", 0.6682, 0.836, 0.9627], ["O", 0.3626, 0.1836, 0.6213], ["O", 0.8278, 0.1688, 0.6208], ["O", 0.1762, 0.8591, 0.6231], ["O", 0.1694, 0.3471, 0.9662], ["O", 0.6795, 0.8409, 0.6221], ["O", 0.0931, 0.6736, 0.7935], ["O", 0.9863, 0.4969, 0.6237], ["O", 0.6497, 0.5063, 0.9128], ["O", 0.2683, 0.9907, 0.753], ["O", 0.9714, 0.8302, 0.6686], ["O", 0.3453, 0.6291, 0.8512], ["La", 0.4192, 0.5281, 0.6575], ["O", 0.1294, 0.6957, 0.8469], ["O", 0.5158, 0.5077, 0.6194], ["Nb", 0.5261, 0.3658, 0.9371], ["O", 0.1686, 0.3269, 0.6258], ["O", 0.0011, 0.9963, 0.9636], ["O", 0.6733, 0.7123, 0.6759], ["La", 0.8779, 0.7788, 0.927], ["Nb", 0.2632, 0.0965, 0.7868], ["O", 0.3161, 0.8434, 0.9198], ["O", 0.029, 0.896, 0.8541], ["O", 0.7252, 0.151, 0.796], ["La", 0.4845, 0.2612, 0.7178], ["O", 0.4873, 0.7465, 0.8986], ["O", 0.0077, 0.5085, 0.9653], ["O", 0.6511, 0.8423, 0.8299], ["O", 0.0231, 0.5108, 0.6833], ["O", 0.3304, 0.1633, 0.9651], ["La", 0.9574, 0.2801, 0.6575], ["O", 0.9831, 0.993, 0.621], ["Nb", 0.5085, 0.6774, 0.8093], ["O", 0.4733, 0.1508, 0.9175], ["O", 0.0873, 0.9254, 0.7974], ["O", 0.0619, 0.4135, 0.8266], ["O", 0.5286, 0.5283, 0.8256]]}, "structure_after_r2scan": {"lattice_angstrom": [[9.228, 5.328, 0.0], [-9.228, 5.328, 0.0], [0.0, 0.0, 46.701]], "sites_fractional": [["Si", 0.0006, 0.5003, 0.5886], ["Si", 0.1693, 0.8373, 0.5881], ["Si", 0.9987, 0.9994, 0.5863], ["Si", 0.1688, 0.3331, 0.5892], ["Si", 0.3359, 0.6647, 0.5877], ["Si", 0.3386, 0.1699, 0.5856], ["Si", 0.5056, 0.5023, 0.5853], ["Si", 0.6693, 0.8357, 0.5868], ["Si", 0.5044, 0.0089, 0.5868], ["Si", 0.6703, 0.3389, 0.5847], ["Si", 0.8338, 0.6726, 0.5865], ["Si", 0.8332, 0.1678, 0.5865], ["C", 0.1686, 0.6682, 0.5752], ["C", 0.3352, 0.0015, 0.5733], ["C", 0.1683, 0.1675, 0.5745], ["C", 0.3343, 0.4988, 0.5739], ["C", 0.5017, 0.8373, 0.575], ["C", 0.5026, 0.335, 0.572], ["C", 0.6688, 0.671, 0.5724], ["C", 0.8341, 0.0017, 0.5731], ["C", 0.6693, 0.1709, 0.5727], ["C", 0.8373, 0.5058, 0.5738], ["C", 0.0028, 0.8353, 0.5735], ["C", 0.0031, 0.3352, 0.5745], ["Si", 0.1667, 0.6667, 0.5338], ["Si", 0.3334, 0.9998, 0.5329], ["Si", 0.1667, 0.167, 0.5333], ["Si", 0.3326, 0.4992, 0.5333], ["Si", 0.5002, 0.8341, 0.5335], ["Si", 0.5002, 0.3333, 0.5322], ["Si", 0.6672, 0.6677, 0.5326], ["Si", 0.8333, 1.0, 0.5328], ["Si", 0.6668, 0.1671, 0.5326], ["Si", 0.8344, 0.5013, 0.533], ["Si", 0.0007, 0.8334, 0.533], ["Si", 0.0011, 0.3339, 0.5336], ["C", 0.1667, 0.5, 0.5195], ["C", 0.3333, 0.8333, 0.5195], ["C", 0.1667, 1.0, 0.5195], ["C", 0.3333, 0.3333, 0.5195], ["C", 0.5, 0.6667, 0.5195], ["C", 0.5, 0.1667, 0.5195], ["C", 0.6667, 0.5, 0.5195], ["C", 0.8333, 0.8333, 0.5195], ["C", 0.6667, 1.0, 0.5195], ["C", 0.8333, 0.3333, 0.5195], ["C", 0.0, 0.6667, 0.5195], ["C", 0.0, 0.1667, 0.5195], ["Si", 0.1667, 0.5, 0.479], ["Si", 0.3333, 0.8333, 0.479], ["Si", 0.1667, 1.0, 0.479], ["Si", 0.3333, 0.3333, 0.479], ["Si", 0.5, 0.6667, 0.479], ["Si", 0.5, 0.1667, 0.479], ["Si", 0.6667, 0.5, 0.479], ["Si", 0.8333, 0.8333, 0.479], ["Si", 0.6667, 1.0, 0.479], ["Si", 0.8333, 0.3333, 0.479], ["Si", 0.0, 0.6667, 0.479], ["Si", 0.0, 0.1667, 0.479], ["C", 0.1667, 0.6667, 0.4655], ["C", 0.3333, 0.0, 0.4655], ["C", 0.1667, 0.1667, 0.4655], ["C", 0.3333, 0.5, 0.4655], ["C", 0.5, 0.8333, 0.4655], ["C", 0.5, 0.3333, 0.4655], ["C", 0.6667, 0.6667, 0.4655], ["C", 0.8333, 0.0, 0.4655], ["C", 0.6667, 0.1667, 0.4655], ["C", 0.8333, 0.5, 0.4655], ["C", 0.0, 0.8333, 0.4655], ["C", 0.0, 0.3333, 0.4655], ["Si", 0.1667, 0.6667, 0.425], ["Si", 0.3333, 0.0, 0.425], ["Si", 0.1667, 0.1667, 0.425], ["Si", 0.3333, 0.5, 0.425], ["Si", 0.5, 0.8333, 0.425], ["Si", 0.5, 0.3333, 0.425], ["Si", 0.6667, 0.6667, 0.425], ["Si", 0.8333, 0.0, 0.425], ["Si", 0.6667, 0.1667, 0.425], ["Si", 0.8333, 0.5, 0.425], ["Si", 0.0, 0.8333, 0.425], ["Si", 0.0, 0.3333, 0.425], ["C", 1.0, 0.5, 0.4117], ["C", 0.1667, 0.8333, 0.4117], ["C", 0.0, 0.0, 0.4117], ["C", 0.1667, 0.3333, 0.4117], ["C", 0.3333, 0.6667, 0.4117], ["C", 0.3333, 0.1667, 0.4117], ["C", 0.5, 0.5, 0.4117], ["C", 0.6667, 0.8333, 0.4117], ["C", 0.5, 1.0, 0.4117], ["C", 0.6667, 0.3333, 0.4117], ["C", 0.8333, 0.6667, 0.4117], ["C", 0.8333, 0.1667, 0.4117], ["Si", 1.0, 0.5, 0.3711], ["Si", 0.1667, 0.8333, 0.3711], ["Si", 0.0, 0.0, 0.3711], ["Si", 0.1667, 0.3333, 0.3711], ["Si", 0.3333, 0.6667, 0.3711], ["Si", 0.3333, 0.1667, 0.3711], ["Si", 0.5, 0.5, 0.3711], ["Si", 0.6667, 0.8333, 0.3711], ["Si", 0.5, 1.0, 0.3711], ["Si", 0.6667, 0.3333, 0.3711], ["Si", 0.8333, 0.6667, 0.3711], ["Si", 0.8333, 0.1667, 0.3711], ["C", 0.1667, 0.6667, 0.3576], ["C", 0.3333, 0.0, 0.3576], ["C", 0.1667, 0.1667, 0.3576], ["C", 0.3333, 0.5, 0.3576], ["C", 0.5, 0.8333, 0.3576], ["C", 0.5, 0.3333, 0.3576], ["C", 0.6667, 0.6667, 0.3576], ["C", 0.8333, 0.0, 0.3576], ["C", 0.6667, 0.1667, 0.3576], ["C", 0.8333, 0.5, 0.3576], ["C", 0.0, 0.8333, 0.3576], ["C", 0.0, 0.3333, 0.3576], ["H", 0.1667, 0.6667, 0.3347], ["H", 0.3333, 0.0, 0.3347], ["H", 0.1667, 0.1667, 0.3347], ["H", 0.3333, 0.5, 0.3347], ["H", 0.5, 0.8333, 0.3347], ["H", 0.5, 0.3333, 0.3347], ["H", 0.6667, 0.6667, 0.3347], ["H", 0.8333, 0.0, 0.3347], ["H", 0.6667, 0.1667, 0.3347], ["H", 0.8333, 0.5, 0.3347], ["H", 0.0, 0.8333, 0.3347], ["H", 0.0, 0.3333, 0.3347], ["Si", 0.997, 0.4969, 0.001], ["Si", 0.1633, 0.8297, 0.0013], ["Si", 0.997, 0.9965, 0.9986], ["Si", 0.1651, 0.3344, 0.0003], ["Si", 0.3295, 0.666, 0.9994], ["Si", 0.33, 0.1649, 0.0011], ["Si", 0.4976, 0.4962, 0.0002], ["Si", 0.6654, 0.8307, 0.9984], ["Si", 0.4964, 0.9978, 0.0008], ["Si", 0.6625, 0.3293, 0.9999], ["Si", 0.8298, 0.6624, 0.0002], ["Si", 0.8307, 0.1622, 0.9979], ["C", 0.1636, 0.6642, 0.0142], ["C", 0.3302, 0.9981, 0.0138], ["C", 0.1637, 0.165, 0.013], ["C", 0.3331, 0.5008, 0.013], ["C", 0.4985, 0.8316, 0.0126], ["C", 0.4972, 0.3303, 0.0139], ["C", 0.6634, 0.6643, 0.0129], ["C", 0.8315, 0.9973, 0.0125], ["C", 0.6651, 0.1641, 0.0127], ["C", 0.8297, 0.4955, 0.0134], ["C", 0.9976, 0.8312, 0.0132], ["C", 0.9959, 0.3297, 0.013], ["Si", 0.1661, 0.6662, 0.0542], ["Si", 0.3327, 0.9997, 0.0542], ["Si", 0.1658, 0.1661, 0.0536], ["Si", 0.3336, 0.5006, 0.0536], ["Si", 0.5, 0.8328, 0.0535], ["Si", 0.4995, 0.3328, 0.0541], ["Si", 0.6659, 0.6665, 0.0535], ["Si", 0.833, 0.9995, 0.0532], ["Si", 0.6669, 0.1663, 0.0535], ["Si", 0.8325, 0.4989, 0.0538], ["Si", 0.9994, 0.8331, 0.0537], ["Si", 0.9986, 0.3321, 0.0536], ["C", 0.1667, 0.5, 0.0673], ["C", 0.3333, 0.8333, 0.0673], ["C", 0.1667, 1.0, 0.0673], ["C", 0.3333, 0.3333, 0.0673], ["C", 0.5, 0.6667, 0.0673], ["C", 0.5, 0.1667, 0.0673], ["C", 0.6667, 0.5, 0.0673], ["C", 0.8333, 0.8333, 0.0673], ["C", 0.6667, 1.0, 0.0673], ["C", 0.8333, 0.3333, 0.0673], ["C", 0.0, 0.6667, 0.0673], ["C", 0.0, 0.1667, 0.0673], ["Si", 0.1667, 0.5, 0.1078], ["Si", 0.3333, 0.8333, 0.1078], ["Si", 0.1667, 1.0, 0.1078], ["Si", 0.3333, 0.3333, 0.1078], ["Si", 0.5, 0.6667, 0.1078], ["Si", 0.5, 0.1667, 0.1078], ["Si", 0.6667, 0.5, 0.1078], ["Si", 0.8333, 0.8333, 0.1078], ["Si", 0.6667, 1.0, 0.1078], ["Si", 0.8333, 0.3333, 0.1078], ["Si", 0.0, 0.6667, 0.1078], ["Si", 0.0, 0.1667, 0.1078], ["C", 0.1667, 0.6667, 0.1213], ["C", 0.3333, 0.0, 0.1213], ["C", 0.1667, 0.1667, 0.1213], ["C", 0.3333, 0.5, 0.1213], ["C", 0.5, 0.8333, 0.1213], ["C", 0.5, 0.3333, 0.1213], ["C", 0.6667, 0.6667, 0.1213], ["C", 0.8333, 0.0, 0.1213], ["C", 0.6667, 0.1667, 0.1213], ["C", 0.8333, 0.5, 0.1213], ["C", 0.0, 0.8333, 0.1213], ["C", 0.0, 0.3333, 0.1213], ["Si", 0.1667, 0.6667, 0.1618], ["Si", 0.3333, 0.0, 0.1618], ["Si", 0.1667, 0.1667, 0.1618], ["Si", 0.3333, 0.5, 0.1618], ["Si", 0.5, 0.8333, 0.1618], ["Si", 0.5, 0.3333, 0.1618], ["Si", 0.6667, 0.6667, 0.1618], ["Si", 0.8333, 0.0, 0.1618], ["Si", 0.6667, 0.1667, 0.1618], ["Si", 0.8333, 0.5, 0.1618], ["Si", 0.0, 0.8333, 0.1618], ["Si", 0.0, 0.3333, 0.1618], ["C", 1.0, 0.5, 0.1751], ["C", 0.1667, 0.8333, 0.1751], ["C", 0.0, 0.0, 0.1751], ["C", 0.1667, 0.3333, 0.1751], ["C", 0.3333, 0.6667, 0.1751], ["C", 0.3333, 0.1667, 0.1751], ["C", 0.5, 0.5, 0.1751], ["C", 0.6667, 0.8333, 0.1751], ["C", 0.5, 1.0, 0.1751], ["C", 0.6667, 0.3333, 0.1751], ["C", 0.8333, 0.6667, 0.1751], ["C", 0.8333, 0.1667, 0.1751], ["Si", 1.0, 0.5, 0.2157], ["Si", 0.1667, 0.8333, 0.2157], ["Si", 0.0, 0.0, 0.2157], ["Si", 0.1667, 0.3333, 0.2157], ["Si", 0.3333, 0.6667, 0.2157], ["Si", 0.3333, 0.1667, 0.2157], ["Si", 0.5, 0.5, 0.2157], ["Si", 0.6667, 0.8333, 0.2157], ["Si", 0.5, 1.0, 0.2157], ["Si", 0.6667, 0.3333, 0.2157], ["Si", 0.8333, 0.6667, 0.2157], ["Si", 0.8333, 0.1667, 0.2157], ["C", 0.1667, 0.6667, 0.2292], ["C", 0.3333, 0.0, 0.2292], ["C", 0.1667, 0.1667, 0.2292], ["C", 0.3333, 0.5, 0.2292], ["C", 0.5, 0.8333, 0.2292], ["C", 0.5, 0.3333, 0.2292], ["C", 0.6667, 0.6667, 0.2292], ["C", 0.8333, 0.0, 0.2292], ["C", 0.6667, 0.1667, 0.2292], ["C", 0.8333, 0.5, 0.2292], ["C", 0.0, 0.8333, 0.2292], ["C", 0.0, 0.3333, 0.2292], ["H", 0.1667, 0.6667, 0.2521], ["H", 0.3333, 0.0, 0.2521], ["H", 0.1667, 0.1667, 0.2521], ["H", 0.3333, 0.5, 0.2521], ["H", 0.5, 0.8333, 0.2521], ["H", 0.5, 0.3333, 0.2521], ["H", 0.6667, 0.6667, 0.2521], ["H", 0.8333, 0.0, 0.2521], ["H", 0.6667, 0.1667, 0.2521], ["H", 0.8333, 0.5, 0.2521], ["H", 0.0, 0.8333, 0.2521], ["H", 0.0, 0.3333, 0.2521], ["La", 0.205, 0.3262, 0.7497], ["O", 0.8319, 0.6868, 0.6218], ["O", 0.9662, 0.0633, 0.8386], ["Nb", 0.3231, 0.7129, 0.8829], ["O", 0.1744, 0.9996, 0.9167], ["O", 0.1877, 0.0633, 0.7079], ["Nb", 0.19, 0.565, 0.8176], ["Nb", 0.8139, 0.8402, 0.651], ["O", 0.9017, 0.0093, 0.9012], ["La", 0.8651, 0.5505, 0.6564], ["O", 0.2564, 0.2484, 0.8523], ["O", 0.6878, 0.9363, 0.7397], ["O", 0.4961, 0.4754, 0.9648], ["O", 0.3678, 0.3305, 0.9122], ["O", 0.1798, 0.7604, 0.7012], ["O", 0.2038, 0.5411, 0.7434], ["O", 0.6419, 0.4806, 0.7334], ["O", 0.1907, 0.5567, 0.9075], ["O", 0.1596, 0.1537, 0.7912], ["O", 0.9612, 0.2178, 0.7498], ["Nb", 0.3285, 0.0008, 0.9397], ["O", 0.9479, 0.7963, 0.7363], ["O", 0.6707, 0.3438, 0.6202], ["O", 0.311, 0.67, 0.9647], ["O", 0.3685, 0.893, 0.8624], ["La", 0.7061, 0.7288, 0.7263], ["Nb", 0.5305, 0.2084, 0.6474], ["Nb", 0.8142, 0.9292, 0.866], ["O", 0.6697, 0.2235, 0.7483], ["La", 0.6543, 0.9856, 0.9326], ["O", 0.6851, 0.2847, 0.6743], ["Nb", 0.1449, 0.6404, 0.9399], ["O", 0.4835, 0.998, 0.9652], ["O", 0.366, 0.6695, 0.686], ["La", 0.643, 0.4298, 0.7811], ["O", 0.8388, 0.6151, 0.8136], ["La", 0.5502, 0.9621, 0.8263], ["O", 0.3829, 0.7275, 0.8046], ["La", 0.1154, 0.1916, 0.9319], ["O", 0.8264, 0.6562, 0.966], ["O", 0.4492, 0.3088, 0.6698], ["La", 0.2535, 0.0287, 0.8709], ["O", 0.3432, 0.6574, 0.6227], ["La", 0.5055, 0.5248, 0.8788], ["O", 0.5086, 0.0336, 0.6226], ["Nb", 0.7637, 0.1163, 0.7567], ["Nb", 0.0215, 0.7275, 0.8266], ["O", 0.6442, 0.3236, 0.9647], ["O", 0.8216, 0.1512, 0.9627], ["O", 0.8823, 0.0126, 0.6709], ["O", 0.7401, 0.7417, 0.8792], ["La", 0.1672, 0.0509, 0.6551], ["Nb", 0.1261, 0.2354, 0.8257], ["O", 0.6883, 0.9987, 0.8687], ["Nb", 0.1304, 0.8804, 0.7218], ["O", 0.3928, 0.2502, 0.7608], ["O", 0.4058, 0.0495, 0.6737], ["La", 0.3457, 0.8283, 0.6528], ["Nb", 0.1867, 0.5586, 0.705], ["O", 0.0277, 0.6794, 0.9175], ["O", 0.1742, 0.8312, 0.9653], ["O", 0.4453, 0.1238, 0.8087], ["O", 0.1967, 0.3855, 0.6968], ["O", 0.5832, 0.6241, 0.7737], ["O", 0.2772, 0.4471, 0.7998], ["O", 0.665, 0.8335, 0.9631], ["O", 0.3551, 0.1755, 0.6211], ["O", 0.8231, 0.1638, 0.621], ["O", 0.1784, 0.8515, 0.6236], ["O", 0.1666, 0.3411, 0.9658], ["O", 0.6807, 0.8365, 0.6223], ["O", 0.0816, 0.614, 0.7957], ["O", 0.9903, 0.4926, 0.624], ["O", 0.6561, 0.4973, 0.9136], ["O", 0.2716, 0.9543, 0.7525], ["O", 0.9697, 0.8132, 0.6704], ["O", 0.3432, 0.596, 0.8524], ["La", 0.4019, 0.5016, 0.6556], ["O", 0.1258, 0.6467, 0.8488], ["O", 0.5222, 0.5026, 0.6194], ["Nb", 0.5269, 0.3604, 0.938], ["O", 0.1693, 0.3264, 0.6253], ["O", 0.0012, 0.9951, 0.9635], ["O", 0.6707, 0.693, 0.6755], ["La", 0.886, 0.7771, 0.927], ["Nb", 0.2913, 0.0744, 0.7849], ["O", 0.3185, 0.8404, 0.9179], ["O", 0.0237, 0.8405, 0.8579], ["O", 0.7383, 0.0939, 0.7952], ["La", 0.5115, 0.2409, 0.7148], ["O", 0.4892, 0.7363, 0.8979], ["O", 0.0071, 0.5072, 0.9654], ["O", 0.6457, 0.7973, 0.8274], ["O", 0.0072, 0.4792, 0.6854], ["O", 0.3317, 0.1592, 0.9648], ["La", 0.9639, 0.2672, 0.6564], ["O", 0.9882, 0.9901, 0.6216], ["Nb", 0.5046, 0.6298, 0.8086], ["O", 0.4753, 0.1469, 0.9173], ["O", 0.1471, 0.9042, 0.806], ["O", 0.0543, 0.3637, 0.8301], ["O", 0.5303, 0.4883, 0.8262]]}, "definitions": "The barrier for holes is the channel's valence edge less the insulator's, and that for electrons is the insulator's conduction edge less the channel's. By our own rule, the glass's valence edge passes over one filled level for every 20 anions, which in oxides usually puts it 0.2 to 0.7 eV under the highest, and with nitrogen can put it further. Its conduction edge passes over up to as many empty levels that are spread over fewer than ten atoms.", "run_times": ["r²SCAN and HSE06 on the channel's crystal (8 atoms): 8 s on 16 vCPUs (Intel Xeon).", "melt, quench and vibrations of the glass with PET-MAD, 6 runs (96 atoms): 1,830 to 2,358 s each on 4 vCPUs (AMD EPYC).", "r²SCAN relaxation of the glass in the DFT code, 6 runs (96 atoms): 200 to 916 s each on 16 vCPUs (AMD EPYC).", "levels of the glass in the DFT code, once with HSE06 and twice with dielectric-dependent PBE0, 6 runs (96 atoms): 263 to 400 s each on 16 vCPUs (AMD EPYC, Intel Xeon).", "melt and quench of the insulator on the channel with PET-MAD, 10 runs (270 atoms): 565 to 1,582 s each on 16 vCPUs (AMD EPYC, Intel Xeon).", "r²SCAN relaxation of the stack in the DFT code, 10 runs (366 atoms): 284 to 599 s each on 16 vCPUs (AMD EPYC, Intel Xeon)."]}